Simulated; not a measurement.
{"formula": "Ca2NiAs2", "space_group": "Cmc2_1", "property": "relaxed structure and formation energy", "method": {"name": "r²SCAN", "program": "dft", "known_error": "On magnetic metals in our tests, it missed measured formation enthalpies by 0.08 eV per atom and volumes by 2% on average. Its competing phases and elements may have used any of our builds. Put on one zero, their energies agreed within 0.13 meV per atom in nine of ten, but about one magnetic run in fifty ended in another state."}, "notes": ["A learned potential took the relaxation's first steps, and DFT finished it. No distortion of lower symmetry was looked for, except any that an order of spins or orbitals brings, so the crystal may be unstable against one.", "The hull is built from a list of measured and predicted phases of these elements, in the same method. Most of those were relaxed by a learned potential and then loosely by DFT, which in a few left the potential's cell as it was.", "In our tests the cohesive energies of 22 transition metals missed by 0.4 eV per atom on average, and a compound carries its elements' errors in proportion.", "The states at the Fermi level are averaged over about 0.1 eV.", "A label such as Ca1 counts that element's sites, in the structure's order.", "The formation energy is relative to fcc Ca, ferromagnetic fcc Ni and black As (not its usual form)."], "caution": "Some of these results are doubtful; see the notes after them.", "structure": {"cell": {"a": 4.16, "b": 15.2, "c": 7.138}, "sites": [["Ca", "4a", 0, 0.0288, 0], ["Ca", "4a", 0, 0.2115, 0.3216], ["Ni", "4a", 0, 0.4085, 0.1396], ["As", "4a", 0, 0.159, 0.711], ["As", "4a", 0, 0.437, 0.7922]], "relaxed_in": "r²SCAN", "before_relaxation": {"source": "a calculated one from the Alexandria database", "space_group": "Cmc2_1", "cell": {"a": 4.181, "b": 14.995, "c": 7.277}, "sites": [["Ca", "4a", 0, 0.0316, 0], ["Ca", "4a", 0, 0.2144, 0.3254], ["Ni", "4a", 0, 0.4084, 0.1295], ["As", "4a", 0, 0.1573, 0.7036], ["As", "4a", 0, 0.4382, 0.793]]}}, "values": {"formation_energy_eV_per_atom": -0.976, "energy_above_hull_meV_per_atom": 90, "cohesive_energy_eV_per_atom": 3.89, "band_gap_eV": 0.0, "states_at_fermi_level_per_eV_per_atom": 0.46, "unenhanced_sommerfeld_coefficient_mJ_per_K2_per_mol_of_atoms": 1.07, "density_g_per_cm3": 4.25, "volume_Å3_per_atom": 22.57, "magnetic_order": "antiferromagnetic", "kind_of_order_is_decided_in_this_method": true, "net_moment_μB_per_formula_unit": 0.0, "dimensions_of_bonding": 3, "is_polar": true, "nearest_neighbours_Å": {"Ni–As": 2.37, "Ca–As": 2.86}, "neighbours": {"Ca1": "6 As at 2.86 to 3.23 Å and 2 Ni at 2.94 Å [CaAs₆ octahedron, uneven bonds, angles 79 to 112°]", "Ca2": "5 As (1 at 2.89, 2 at 2.97 and 2 at 3.08 Å) [distorted CaAs₅ square pyramid]", "Ni": "4 As (2 at 2.37, 1 at 2.52 and 1 at 2.59 Å) and 2 Ca at 2.94 Å [NiAs₄ tetrahedron, angles 105 to 122°]", "As1": "2 Ni at 2.37 Å (122° apart) and 5 Ca at 2.86 to 3.23 Å", "As2": "2 Ni at 2.52 and 2.59 Å (125° apart) and 6 Ca (2 at 2.91, 2 at 2.99 and 2 at 3.08 Å)"}, "shortest_distances_of_other_pairs_Å": {"Ca–Ca": 3.6}, "lowest_mixture_of_other_formulas": [{"formula": "Ca5As4", "space_group": "Cmce", "share_of_atoms": 0.6, "formation_energy_eV_per_atom": -1.354, "structure_is_by_analogy": true}, {"formula": "CaNi3As2", "space_group": "C2/m", "share_of_atoms": 0.4, "formation_energy_eV_per_atom": -0.635, "structure_is_from": "Alexandria"}], "energy_above_that_mixture_meV_per_atom": 90}, "notes_on_the_results": {"notes": ["Through its 6 As, Ca1 shares faces with 3 Ca and 2 Ni, edges with 3 Ca and 2 Ni, and corners with 13 Ca (Ca–As–Ca 105 to 152°) and 2 Ni. Through its 5 As, Ca2 shares a face with 1 Ca, edges with 3 Ca and 3 Ni, and corners with 13 Ca (Ca–As–Ca 94 to 152°) and 4 Ni. Through its 4 As, Ni shares faces with 2 Ca, edges with 5 Ca, and corners with 6 Ca and 4 Ni (Ni–As–Ni 122 to 125°).", "Another structure of this formula, one from Alexandria in space group C2/m, lies 40 meV per atom below the crystal. That structure has a formation energy of −1.017 eV per atom and 21.5 Å³ per atom, and is listed with 10 atoms in its primitive cell. On its own mesh of k-points, that structure's gap is zero in r²SCAN.", "Only some starts reach its moments, and DFT often gives such a metal moments that the real one lacks, so this one's may not be real."]}, "run_times": {"relaxation_and_ground_state": ["The learned potential PET-OMat, first guess at the structure, which DFT may not use (10 atoms): 8 s on 4 vCPUs (AMD EPYC).", "r²SCAN single point, 10 runs (10 atoms): from 12 s (192 k-points, light settings) to 58 s (192 k-points, spin-polarised, light settings) on 4 vCPUs, summing to 5.5 min.", "r²SCAN single point, 13 runs (spin-polarised): from 11 s (20 atoms, 80 k-points, light settings) to 79 s (20 atoms, 192 k-points) on 16 vCPUs, summing to 7.7 min.", "r²SCAN relaxation, 6 runs (spin-polarised): from 15 s (10 atoms, 162 k-points, 5 steps) to 65 s (10 atoms, 162 k-points, 6 steps) on 16 vCPUs, summing to 3.7 min.", "r²SCAN single point with band energies (20 atoms, 192 k-points, bands at 126 k-points, spin-polarised): 3.3 min on 16 vCPUs (Intel Xeon).", "Together these used 4.3 vCPU-hours."]}}